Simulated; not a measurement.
{"formula": "Sc4IrIn3", "space_group": "P4/mmm", "property": "electric field gradients and quadrupole couplings", "method": {"name": "r²SCAN", "program": "dft", "known_error": "These runs use the DFT code's usual PAW data, as the ground state did."}, "notes": ["The gradients are for atoms at rest. Vzz is the tensor's principal value of largest size. A coupling is the size of eQVzz/h, for the isotope's tabulated quadrupole moment Q (Stone, IAEA, INDC(NDS)-0833, 2021). A site's number counts its element's sites in the structure's order.", "Spin–orbit coupling is left out, which can move the gradients at and beside Ir and In. In our tests it moved some heavy elements' by next to nothing, and Bi's in Bi₂Se₃ by over half.", "The gradients are those of the magnetic state, whose order, uneven filling of the orbitals or slight distortion can give a site a gradient or an asymmetry that the structure's symmetry forbids. Where it makes a site's atoms differ, the largest is given. An NQR line leaves out the hyperfine field of that order, which would split it.", "The remaining notes are on the crystal's structure and ground state.", "r²SCAN can give a metal moments that are too large, or that the real one lacks, and can choose the wrong order."], "caution": "Some of these results are doubtful; see the notes after them.", "structure": {"cell": {"a": 3.162, "c": 16.715}, "sites": [["Sc", "2g", 0, 0, 0.0992], ["Sc", "2g", 0, 0, 0.3673], ["Ir", "1c", 0.5, 0.5, 0], ["In", "1d", 0.5, 0.5, 0.5], ["In", "2h", 0.5, 0.5, 0.2368]], "relaxed_in": "r²SCAN", "starting_structure": "a calculated one from the Alexandria database"}, "values": {"sites": {"Sc1": {"Vzz_1e21_V_per_m2": 0.01}, "Sc2": {"Vzz_1e21_V_per_m2": 1.29, "asymmetry": 0.0, "isotope": "45Sc", "quadrupole_coupling_size_MHz": 6.89, "highest_NQR_line_MHz": 1.48}, "Ir": {"Vzz_1e21_V_per_m2": 6.22, "asymmetry": 0.0, "Vzz_axis": "along c", "isotope": "191Ir", "quadrupole_coupling_size_MHz": 123, "highest_NQR_line_MHz": 61.4}, "In1": {"Vzz_1e21_V_per_m2": -14.4, "asymmetry": 0.0, "isotope": "115In", "quadrupole_coupling_size_MHz": 268, "highest_NQR_line_MHz": 44.7}, "In2": {"Vzz_1e21_V_per_m2": -11.5, "asymmetry": 0.0, "isotope": "115In", "quadrupole_coupling_size_MHz": 215, "highest_NQR_line_MHz": 35.8}}}, "ground_state": {"method": "r²SCAN", "program": "dft", "energy_above_hull_meV_per_atom": 5, "magnetic_order": "antiferromagnetic", "kind_of_order_is_decided_in_this_method": false}, "notes_on_the_results": {"notes": ["By Löwdin's projections in the DFT code, Ir's d orbitals hold 8.10 electrons, and dxy + dx²−y² − (dxz + dyz)/2 − dz² is −0.12, with z along the axis of Vzz. These counts move charge from anions to cations, so they compare only between sites with like neighbours, and to about 0.03 electron. A positive imbalance makes Vzz more positive, but uneven p orbitals, which aren't counted, often outweigh it.", "The gradient at Ir is less sure than the known error says.", "At Sc1, Sc2, In1 and In2, a coarser mesh of k-points may change the gradient by up to a quarter, or by 0.04 × 10²¹ V/m² where it is small.", "At Sc1 the asymmetry comes out as 0.00, and 45Sc's coupling and highest NQR line as 0.056 and 0.012 MHz. Only Vzz is given as a value, and it shows only that the gradient is near zero, since in a metal so small a one may be mostly the k-mesh's noise.", "The remaining notes are on the crystal's structure and ground state.", "The magnetic order is undecided, since the lowest states are too close to rank with confidence."]}, "run_times": {"this_property": ["r²SCAN single point with electric field gradients (8 atoms, 2,352 k-points, spin-polarised): 68 s on 16 vCPUs (Intel Xeon).", "r²SCAN single point with electric field gradients on a coarser k-mesh as a check (8 atoms, 1,176 k-points, spin-polarised): 4.1 min on 4 vCPUs (Intel Xeon).", "r²SCAN single point (8 atoms, 484 k-points, spin-polarised): 85 s on 4 vCPUs (AMD EPYC).", "Together these used 40 vCPU-minutes."]}}